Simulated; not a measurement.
{"formula": "SiC", "space_group": "P6_3mc", "property": "a dopant's or impurity's charge states, levels and formation energy", "of": {"defect": "Ba on C's site", "site": ["C", "2b", "1/3", "2/3", 0.4381]}, "series": ["Guests on C's site in SiC (P6_3mc)", "Ba on C's site in different crystals"], "results": {"r²SCAN": {"method": {"name": "r²SCAN supercell at one k-point, searched from several starting structures in PBEsol, corrected for its size, and set against HSE06's band edges, with the energies of the states that are stable or nearly so from a larger supercell of 184 atoms", "program": "VASP 6.6.1 for the supercells and the alignment of the band edges, and our DFT code for the host's permittivities, gap in HSE06 and competing phases, with our own scripts for the search, the relaxations and the size correction", "known_error": "As it's run here, against 16 measured levels of s and p elements on a site (12 in Si or Ge), this method was 0.09 eV off on average, or 7% of the gap (34% at worst), where guessing mid-gap is 31% off. That passed our mark. It gave no value for 2 more. The tests of the method as it's run here weren't blind: the calculation, and our rules for which values count, were refined after results on those cases had been seen, though nothing was fitted to them. Formation energies were checked only for 8 interstitial 3d metals in Si, and were 0.43 eV (16%) from measured ones on average, and mostly too low.", "formation_energies": "They are VASP's, all lowered by 0.05 eV, which is our DFT code's difference from it on single points at a charge of +2, each with its own elements. That is because VASP's PAW files here are lighter."}, "values": {"host_band_gap_in_HSE06_eV": 3.14, "stable_charges": [5, 4, 3, 2, 1, 0, -1, -2], "transition_levels": [{"charges": "+5/+4", "above_valence_band_eV": 0.57, "below_conduction_band_eV": 2.57}, {"charges": "+4/+3", "above_valence_band_eV": 0.62, "below_conduction_band_eV": 2.52}, {"charges": "+3/+2", "above_valence_band_eV": 1.06, "below_conduction_band_eV": 2.08}, {"charges": "+2/+1", "above_valence_band_eV": 1.94, "below_conduction_band_eV": 1.2}, {"charges": "+1/0", "above_valence_band_eV": 2.11, "below_conduction_band_eV": 1.03}, {"charges": "0/-1", "above_valence_band_eV": 2.45, "below_conduction_band_eV": 0.69}, {"charges": "-1/-2", "above_valence_band_eV": 2.73, "below_conduction_band_eV": 0.41}], "formation_energy_with_fermi_level_at_valence_band_top_eV": {"+6": 7.65, "+5": 7.33, "+4": 7.9, "+3": 8.52, "+2": 9.58, "+1": 11.53, "0": 13.64, "-1": 16.09, "-2": 18.82}, "formation_energy_with_fermi_level_in_mid_gap_eV": 12.72, "growth_for_these_energies": {"favours_the_defect": "most", "chemical_potentials_from_elements_at_0_K_eV": {"Ba": -0.74, "C": -0.28}, "in_equilibrium_with": ["solid BaSi from the Materials Project"]}, "unpaired_electrons": {"+5": 1, "+4": null, "+3": 1, "+2": 2, "+1": null, "0": 2, "-1": 1, "-2": 0}}, "bader_charges": {"method": "Bader's partition of r²SCAN's density in our DFT code, on VASP's structures and spins, in units of e. They are usually much smaller than formal charges.", "by_the_cell's_charge": {"+5": {"guest": 1.29, "atom_that_it_replaces": -2.89, "nearest_neighbours": [{"element": "Si", "count": 4, "mean_charge": 2.67, "in_the_perfect_crystal": 2.89}, {"element": "C", "count": 12, "mean_charge": -2.88, "in_the_perfect_crystal": -2.89}]}, "+4": {"guest": 1.28, "atom_that_it_replaces": -2.89, "nearest_neighbours": [{"element": "Si", "count": 4, "mean_charge": 2.56, "in_the_perfect_crystal": 2.89}, {"element": "C", "count": 12, "mean_charge": -2.9, "in_the_perfect_crystal": -2.89}]}, "+3": {"guest": 1.29, "atom_that_it_replaces": -2.89, "nearest_neighbours": [{"element": "Si", "count": 4, "mean_charge": 2.45, "in_the_perfect_crystal": 2.89}, {"element": "C", "count": 12, "mean_charge": -2.91, "in_the_perfect_crystal": -2.89}]}, "+2": {"guest": 1.27, "atom_that_it_replaces": -2.89, "nearest_neighbours": [{"element": "Si", "count": 4, "mean_charge": 2.32, "in_the_perfect_crystal": 2.89}, {"element": "C", "count": 12, "mean_charge": -2.92, "in_the_perfect_crystal": -2.89}]}, "+1": {"guest": 1.25, "atom_that_it_replaces": -2.89, "nearest_neighbours": [{"element": "Si", "count": 4, "mean_charge": 2.19, "in_the_perfect_crystal": 2.89}, {"element": "C", "count": 12, "mean_charge": -2.94, "in_the_perfect_crystal": -2.89}]}, "0": {"guest": 1.24, "atom_that_it_replaces": -2.89, "nearest_neighbours": [{"element": "Si", "count": 4, "mean_charge": 2.06, "in_the_perfect_crystal": 2.89}, {"element": "C", "count": 12, "mean_charge": -2.94, "in_the_perfect_crystal": -2.89}]}, "−1": {"guest": 1.21, "atom_that_it_replaces": -2.89, "nearest_neighbours": [{"element": "Si", "count": 4, "mean_charge": 1.91, "in_the_perfect_crystal": 2.89}, {"element": "C", "count": 12, "mean_charge": -2.95, "in_the_perfect_crystal": -2.89}]}, "−2": {"guest": 1.2, "atom_that_it_replaces": -2.89, "nearest_neighbours": [{"element": "Si", "count": 4, "mean_charge": 1.77, "in_the_perfect_crystal": 2.89}, {"element": "C", "count": 12, "mean_charge": -2.96, "in_the_perfect_crystal": -2.89}]}}}, "second_code": {"method": "Our DFT code repeated the stable states in r²SCAN as single points on VASP's structures and spins, with its own PAW files and its own energies of the elements. It then searched each for a lower electronic state, with the spin free and the atoms held. The structures, the band edges, any change in a larger supercell and any hydrogen-like estimate are taken from the first calculation, so those aren't checked.", "levels_above_valence_band": {"(+5/+4)": {"VASP_eV": 0.57, "dft_eV": 0.6, "difference_as_percent_of_the_gap": 1.1}, "(+4/+3)": {"VASP_eV": 0.62, "dft_eV": 0.64, "difference_as_percent_of_the_gap": 0.6}, "(+3/+2)": {"VASP_eV": 1.06, "dft_eV": 1.09, "difference_as_percent_of_the_gap": 1.0}, "(+2/+1)": {"VASP_eV": 1.94, "dft_eV": 1.95, "difference_as_percent_of_the_gap": 0.2}, "(+1/0)": {"VASP_eV": 2.11, "dft_eV": 2.11, "difference_as_percent_of_the_gap": -0.2}, "(0/−1)": {"VASP_eV": 2.45, "dft_eV": 2.43, "difference_as_percent_of_the_gap": -0.5}, "(−1/−2)": {"VASP_eV": 2.73, "dft_eV": 2.71, "difference_as_percent_of_the_gap": -0.6}}, "formation_energy_from_the_elements_in_mid_gap": {"VASP_eV": 12.32, "dft_eV": 12.27, "difference_as_percent": -0.4}, "search_by_charge": {"+5": "It found no state more than 0.05 eV lower.", "+4": "It found no state more than 0.05 eV lower.", "+3": "It found no state more than 0.05 eV lower.", "+2": "It found no state more than 0.05 eV lower.", "+1": "It found no state more than 0.05 eV lower.", "0": "It found no state more than 0.05 eV lower.", "−1": "It found no state more than 0.05 eV lower.", "−2": "It found no state more than 0.05 eV lower."}}, "g0w0": {"method": "Our DFT code ran G₀W₀ from r²SCAN, without spin–orbit coupling, on the host's own cell, with a k-mesh of 6×6×2, and on the defect's closed shells, with the supercell's 96 sites and one k-point. A closed shell's quasiparticle gives the level with the atoms held, and our own code corrects that for the cell's size, taking its charge as a point. VASP's energy of the relaxation that follows is added where an electron leaves, and subtracted where one arrives. A level that takes several electrons at once is the mean of its steps. These levels weren't converged in the cell's size or checked against measurements, and a d or f level can depend strongly on the functional from which G₀W₀ starts.", "host's_gap_eV": 3.47, "levels": {"(+5/+4)": {"r²SCAN's_level_as_percent_of_HSE06's_gap": 18, "G₀W₀'s_level_above_its_valence_band_eV": 0.41, "as_percent_of_its_gap": 12, "steps": [{"from_charge": 4, "to_charge": 5, "G₀W₀'s_level_with_the_atoms_held_eV": -0.1, "r²SCAN's_relaxation_energy_eV": 0.21, "change_in_a_larger_supercell_eV": 0.3}]}, "(+4/+3)": {"r²SCAN's_level_as_percent_of_HSE06's_gap": 20, "G₀W₀'s_level_above_its_valence_band_eV": 0.65, "as_percent_of_its_gap": 19, "steps": [{"from_charge": 4, "to_charge": 3, "G₀W₀'s_level_with_the_atoms_held_eV": 1.12, "r²SCAN's_relaxation_energy_eV": 0.37, "change_in_a_larger_supercell_eV": -0.1}]}, "(−1/−2)": {"r²SCAN's_level_as_percent_of_HSE06's_gap": 87, "G₀W₀'s_level_above_its_valence_band_eV": 2.86, "as_percent_of_its_gap": 83, "steps": [{"from_charge": -2, "to_charge": -1, "G₀W₀'s_level_with_the_atoms_held_eV": 2.77, "r²SCAN's_relaxation_energy_eV": 0.32, "change_in_a_larger_supercell_eV": -0.23}]}}}}, "HSE06": {"method": {"name": "HSE06 supercell at one k-point, with the atoms relaxed from where r²SCAN left them after a search in PBEsol, and corrected for its size, with r²SCAN's changes of energy in a larger supercell of 184 atoms", "program": "Our DFT code, after the semilocal runs in VASP 6.6.1, with our own scripts for the search, the relaxations and the size correction", "known_error": "As it's run here, against 18 measured levels of s and p elements on a site (13 in Si or Ge), this method was 0.08 eV off on average, or 9% of the gap (36% at worst), and mostly too high, where guessing mid-gap is 32% off. That passed our mark. The tests of the method as it's run here weren't blind: the calculation, and our rules for which values count, were refined after results on those cases had been seen, though nothing was fitted to them."}, "values": {"host_band_gap_eV": 3.14, "stable_charges": [5, 4, 3, 2, 1, 0, -1, -2], "transition_levels": [{"charges": "+5/+4", "above_valence_band_eV": 0.55, "below_conduction_band_eV": 2.59}, {"charges": "+4/+3", "above_valence_band_eV": 0.62, "below_conduction_band_eV": 2.52}, {"charges": "+3/+2", "above_valence_band_eV": 1.03, "below_conduction_band_eV": 2.11}, {"charges": "+2/+1", "above_valence_band_eV": 1.85, "below_conduction_band_eV": 1.29}, {"charges": "+1/0", "above_valence_band_eV": 2.01, "below_conduction_band_eV": 1.13}, {"charges": "0/-1", "above_valence_band_eV": 2.33, "below_conduction_band_eV": 0.81}, {"charges": "-1/-2", "above_valence_band_eV": 2.61, "below_conduction_band_eV": 0.53}], "capture_of_a_carrier": {"charge_before": 1, "captures": "hole", "zero_phonon_line_eV": 1.85, "relaxation_energy_eV": 0.18, "mean_phonon_energy_meV": 87, "huang_rhys_factor": 2.1, "classical_barrier_to_nonradiative_capture_eV": 3.9, "emission_peak_if_radiative_eV": 1.67, "emission_width_at_300_K_eV": 0.3}}}, "DD-RSH-CAM": {"method": {"name": "DD-RSH-CAM supercell at one k-point, with the atoms relaxed from where r²SCAN left them after a search in PBEsol, and corrected for its size, with r²SCAN's changes of energy in a larger supercell of 184 atoms", "program": "Our DFT code, after the semilocal runs in VASP 6.6.1, with our own scripts for the search, the relaxations and the size correction", "known_error": "As it's run here, against 16 measured levels of s and p elements on a site (13 in Si or Ge), this method was 0.10 eV off on average, or 10% of the gap (42% at worst), and mostly too high, where guessing mid-gap is 31% off. That passed our mark. It gave no value for 2 more. The tests of the method as it's run here weren't blind: the calculation, and our rules for which values count, were refined after results on those cases had been seen, though nothing was fitted to them."}, "values": {"host_band_gap_eV": 3.34, "stable_charges": [5, 4, 3, 2, 1, 0, -1, -2], "transition_levels": [{"charges": "+5/+4", "above_valence_band_eV": 0.64, "below_conduction_band_eV": 2.69}, {"charges": "+4/+3", "above_valence_band_eV": 0.76, "below_conduction_band_eV": 2.58}, {"charges": "+3/+2", "above_valence_band_eV": 1.19, "below_conduction_band_eV": 2.14}, {"charges": "+2/+1", "above_valence_band_eV": 1.96, "below_conduction_band_eV": 1.38}, {"charges": "+1/0", "above_valence_band_eV": 2.12, "below_conduction_band_eV": 1.22}, {"charges": "0/-1", "above_valence_band_eV": 2.48, "below_conduction_band_eV": 0.86}, {"charges": "-1/-2", "above_valence_band_eV": 2.75, "below_conduction_band_eV": 0.59}], "capture_of_a_carrier": {"charge_before": 1, "captures": "hole", "zero_phonon_line_eV": 1.96, "relaxation_energy_eV": 0.18, "mean_phonon_energy_meV": 87, "huang_rhys_factor": 2.0, "classical_barrier_to_nonradiative_capture_eV": 4.49, "emission_peak_if_radiative_eV": 1.78, "emission_width_at_300_K_eV": 0.3}}}}, "formation_energy_from_the_elements_in_mid_gap": {"about": "The guest comes from its element at 0 K, and any atom that it replaces returns to its own, so no compound limits their chemical potentials. The Fermi level is in the middle of HSE06's gap, and each method has its own lowest charge there. The elements have r²SCAN's structures and magnetic orders in each method, but for weak moments and moves worth under 0.05 eV, and any change that r²SCAN found in a larger supercell is added in each. Unless it's noted otherwise, the r²SCAN and rev-vdW-DF2 values are VASP's, shifted by our DFT code's difference from it on single points in r²SCAN. The HSE06 value comes from the same code and supercells as its levels, with no dispersion forces. The rev-vdW-DF2 value comes from single points in VASP on r²SCAN's structures and spins, at each charge within 0.5 eV of the lowest in r²SCAN. HSE06's and rev-vdW-DF2's formation energies haven't been checked against measurements.", "r²SCAN": {"program": "VASP, shifted towards our DFT code", "charge": 2, "energy_eV": 12.27}, "HSE06": {"program": "our DFT code", "charge": 2, "energy_eV": 12.62, "by_charge_with_fermi_level_at_valence_band_top_eV": {"+5": 7.28, "+4": 7.83, "+3": 8.45, "+2": 9.48, "+1": 11.33, "0": 13.34, "−1": 15.67, "−2": 18.28}}, "rev-vdW-DF2": {"program": "VASP, shifted towards our DFT code", "charge": 2, "energy_eV": 12.09}, "agreement": {"on_the_sign": "they agree", "spread_eV": 0.53, "spread_as_percent_of_the_mean_size": 4}}, "explaining_quantities": {"about": "These are for the first supercell, and the charges that came out stable, except those whose energy is only an estimate. Each functional relaxes from the last one's structure, and stops once it's predicted to gain under 8 meV more (16 in r²SCAN, after its first step), so distances may be a few hundredths of an Å off its own minimum, or still the last one's. One k-point can split bonds that should be equal, by as much as 6% for a soft centre in a narrow gap, and so a splitting of that size doesn't show a real distortion. A guest's move off its site may be false too. Orbitals are Kohn–Sham ones at the supercell's one k-point, which misses the band edges, and count from that functional's own valence-band top with no correction for the cell's charge, so they aren't transition levels. The nearest atoms needn't all be bonded.", "host_band_edges_on_r²SCAN's_structure_with_the_mean_potentials_aligned": {"r²SCAN": {"valence_band_top_eV": 0.0, "conduction_band_bottom_eV": 2.61}, "HSE06": {"valence_band_top_eV": -0.48, "conduction_band_bottom_eV": 2.66}}, "host_static_permittivity_in_r²SCAN_principal_values": [9.8, 9.8, 10.4], "r²SCAN": {"moments_and_shares": "within VASP's atomic spheres", "nearest_atoms_of_the_replaced_atom_Å": {"Si": [1.88, 1.88, 1.88, 1.89]}, "by_charge": {"+5": {"nearest_atoms_Å": {"Si": [2.71, 2.71, 2.71, 2.72], "C": [3.08, 3.08, 3.09, 3.09, 3.1, 3.11, 3.11, 3.12]}, "guest_off_its_site_Å": 0.02, "largest_move_of_a_host_atom_Å": 0.84, "the_cell's_moment_μB": 1, "moment_on_the_guest_μB": 0.01, "highest_filled_orbital": {"eV": 0.69, "percent_on_the_guest": 2}, "lowest_empty_orbital": {"eV": 1.28, "percent_on_the_guest": 4}}, "+4": {"is_settled": false, "nearest_atoms_Å": {"Si": [2.71, 2.73, 2.74, 2.74], "C": [3.0, 3.02, 3.04, 3.07, 3.09, 3.1, 3.12, 3.13]}, "guest_off_its_site_Å": 0.11, "largest_move_of_a_host_atom_Å": 0.88, "the_cell's_moment_μB": 0, "highest_filled_orbital": {"eV": 0.94, "percent_on_the_guest": 3}, "lowest_empty_orbital": {"eV": 1.63, "percent_on_the_guest": 6}}, "+3": {"nearest_atoms_Å": {"Si": [2.74, 2.74, 2.75, 2.76], "C": [3.07, 3.08, 3.09, 3.09, 3.11, 3.11, 3.12, 3.12]}, "guest_off_its_site_Å": 0.04, "largest_move_of_a_host_atom_Å": 0.88, "the_cell's_moment_μB": 1, "moment_on_the_guest_μB": 0.01, "highest_filled_orbital": {"eV": 1.07, "percent_on_the_guest": 2}, "lowest_empty_orbital": {"eV": 1.73, "percent_on_the_guest": 5}}, "+2": {"nearest_atoms_Å": {"Si": [2.74, 2.75, 2.76, 2.77], "C": [3.09, 3.09, 3.09, 3.1, 3.11, 3.11, 3.12, 3.12]}, "guest_off_its_site_Å": 0.04, "largest_move_of_a_host_atom_Å": 0.88, "the_cell's_moment_μB": 2, "moment_on_the_guest_μB": 0.02, "highest_filled_orbital": {"eV": 1.35, "percent_on_the_guest": 3}, "lowest_empty_orbital": {"eV": 2.08, "percent_on_the_guest": 6}}, "+1": {"is_settled": false, "nearest_atoms_Å": {"Si": [2.76, 2.77, 2.77, 2.78], "C": [3.1, 3.1, 3.11, 3.11, 3.11, 3.11, 3.12, 3.12]}, "guest_off_its_site_Å": 0.01, "largest_move_of_a_host_atom_Å": 0.89, "the_cell's_moment_μB": 3, "moment_on_the_guest_μB": 0.04, "highest_filled_orbital": {"eV": 1.53, "percent_on_the_guest": 3}, "lowest_empty_orbital": {"eV": 2.2, "percent_on_the_guest": 6}}, "0": {"nearest_atoms_Å": {"Si": [2.77, 2.78, 2.78, 2.79], "C": [3.07, 3.07, 3.07, 3.1, 3.11, 3.11, 3.12, 3.12]}, "guest_off_its_site_Å": 0.07, "largest_move_of_a_host_atom_Å": 0.94, "the_cell's_moment_μB": 2, "moment_on_the_guest_μB": 0.03, "highest_filled_orbital": {"eV": 1.52, "percent_on_the_guest": 4}, "lowest_empty_orbital": {"eV": 2.19, "percent_on_the_guest": 6}}, "-1": {"nearest_atoms_Å": {"Si": [2.75, 2.78, 2.79, 2.79], "C": [3.06, 3.07, 3.08, 3.08, 3.08, 3.1, 3.1, 3.14]}, "guest_off_its_site_Å": 0.07, "largest_move_of_a_host_atom_Å": 0.92, "the_cell's_moment_μB": 1, "moment_on_the_guest_μB": 0.01, "highest_filled_orbital": {"eV": 1.83, "percent_on_the_guest": 3}, "lowest_empty_orbital": {"eV": 2.36, "percent_on_the_guest": 8}}, "-2": {"nearest_atoms_Å": {"Si": [2.79, 2.79, 2.81, 2.81], "C": [3.08, 3.08, 3.09, 3.09, 3.1, 3.1, 3.11, 3.13]}, "guest_off_its_site_Å": 0.05, "largest_move_of_a_host_atom_Å": 0.94, "the_cell's_moment_μB": 0, "highest_filled_orbital": {"eV": 1.83, "percent_on_the_guest": 4}, "lowest_empty_orbital": {"eV": 2.91, "percent_on_the_guest": 10}}}}, "HSE06": {"moments_and_shares": "Hirshfeld's and Voronoi's, in our DFT code", "nearest_atoms_of_the_replaced_atom_Å": {"Si": [1.88, 1.88, 1.88, 1.89]}, "by_charge": {"+5": {"nearest_atoms_Å": {"Si": [2.7, 2.7, 2.71, 2.72], "C": [3.07, 3.07, 3.08, 3.08, 3.1, 3.1, 3.11, 3.12]}, "guest_off_its_site_Å": 0.04, "largest_move_of_a_host_atom_Å": 0.83, "the_cell's_moment_μB": 1, "moment_on_the_guest_μB": 0.04, "highest_filled_orbital": {"eV": 1.15, "percent_on_the_guest": 2}, "lowest_empty_orbital": {"eV": 1.85, "percent_on_the_guest": 3}}, "+4": {"nearest_atoms_Å": {"Si": [2.69, 2.7, 2.73, 2.75], "C": [2.99, 3.0, 3.04, 3.06, 3.07, 3.1, 3.13, 3.14]}, "guest_off_its_site_Å": 0.12, "largest_move_of_a_host_atom_Å": 0.87, "the_cell's_moment_μB": 0, "highest_filled_orbital": {"eV": 1.35, "percent_on_the_guest": 2}, "lowest_empty_orbital": {"eV": 2.24, "percent_on_the_guest": 4}}, "+3": {"nearest_atoms_Å": {"Si": [2.72, 2.73, 2.73, 2.75], "C": [3.06, 3.06, 3.08, 3.08, 3.11, 3.11, 3.13, 3.12]}, "guest_off_its_site_Å": 0.06, "largest_move_of_a_host_atom_Å": 0.88, "the_cell's_moment_μB": 1, "moment_on_the_guest_μB": 0.03, "highest_filled_orbital": {"eV": 1.3, "percent_on_the_guest": 2}, "lowest_empty_orbital": {"eV": 2.24, "percent_on_the_guest": 5}}, "+2": {"nearest_atoms_Å": {"Si": [2.74, 2.74, 2.75, 2.76], "C": [3.09, 3.09, 3.1, 3.1, 3.1, 3.11, 3.11, 3.12]}, "guest_off_its_site_Å": 0.03, "largest_move_of_a_host_atom_Å": 0.88, "the_cell's_moment_μB": 2, "moment_on_the_guest_μB": 0.07, "highest_filled_orbital": {"eV": 1.58, "percent_on_the_guest": 3}, "lowest_empty_orbital": {"eV": 2.59, "percent_on_the_guest": 5}}, "+1": {"nearest_atoms_Å": {"Si": [2.75, 2.76, 2.76, 2.76], "C": [3.1, 3.1, 3.11, 3.11, 3.11, 3.11, 3.11, 3.12]}, "guest_off_its_site_Å": 0.01, "largest_move_of_a_host_atom_Å": 0.88, "the_cell's_moment_μB": 3, "moment_on_the_guest_μB": 0.11, "highest_filled_orbital": {"eV": 1.75, "percent_on_the_guest": 3}, "lowest_empty_orbital": {"eV": 2.74, "percent_on_the_guest": 3}}, "0": {"nearest_atoms_Å": {"Si": [2.76, 2.77, 2.77, 2.78], "C": [3.07, 3.07, 3.08, 3.1, 3.1, 3.11, 3.11, 3.12]}, "guest_off_its_site_Å": 0.06, "largest_move_of_a_host_atom_Å": 0.93, "the_cell's_moment_μB": 2, "moment_on_the_guest_μB": 0.08, "highest_filled_orbital": {"eV": 1.75, "percent_on_the_guest": 2}, "lowest_empty_orbital": {"eV": 2.73, "percent_on_the_guest": 6}}, "-1": {"nearest_atoms_Å": {"Si": [2.76, 2.78, 2.79, 2.79], "C": [3.07, 3.07, 3.07, 3.08, 3.09, 3.09, 3.1, 3.14]}, "guest_off_its_site_Å": 0.07, "largest_move_of_a_host_atom_Å": 0.92, "the_cell's_moment_μB": 1, "moment_on_the_guest_μB": 0.04, "highest_filled_orbital": {"eV": 2.02, "percent_on_the_guest": 3}, "lowest_empty_orbital": {"eV": 2.85, "percent_on_the_guest": 6}}, "-2": {"nearest_atoms_Å": {"Si": [2.78, 2.78, 2.8, 2.8], "C": [3.08, 3.09, 3.09, 3.09, 3.1, 3.11, 3.11, 3.12]}, "guest_off_its_site_Å": 0.04, "largest_move_of_a_host_atom_Å": 0.92, "the_cell's_moment_μB": 0, "highest_filled_orbital": {"eV": 2.03, "percent_on_the_guest": 3}, "lowest_empty_orbital": {"eV": 3.45, "percent_on_the_guest": 5}}}}, "DD-RSH-CAM": {"moments_and_shares": "Hirshfeld's and Voronoi's, in our DFT code", "nearest_atoms_of_the_replaced_atom_Å": {"Si": [1.88, 1.88, 1.88, 1.89]}, "by_charge": {"+5": {"nearest_atoms_Å": {"Si": [2.7, 2.7, 2.71, 2.72], "C": [3.07, 3.08, 3.08, 3.08, 3.1, 3.1, 3.11, 3.12]}, "guest_off_its_site_Å": 0.03, "largest_move_of_a_host_atom_Å": 0.83, "the_cell's_moment_μB": 1, "moment_on_the_guest_μB": 0.04, "highest_filled_orbital": {"eV": 1.11, "percent_on_the_guest": 2}, "lowest_empty_orbital": {"eV": 2.08, "percent_on_the_guest": 2}}, "+4": {"nearest_atoms_Å": {"Si": [2.69, 2.71, 2.73, 2.75], "C": [2.99, 3.01, 3.04, 3.06, 3.07, 3.1, 3.13, 3.14]}, "guest_off_its_site_Å": 0.12, "largest_move_of_a_host_atom_Å": 0.87, "the_cell's_moment_μB": 0, "highest_filled_orbital": {"eV": 1.3, "percent_on_the_guest": 2}, "lowest_empty_orbital": {"eV": 2.49, "percent_on_the_guest": 4}}, "+3": {"nearest_atoms_Å": {"Si": [2.72, 2.73, 2.74, 2.75], "C": [3.06, 3.06, 3.09, 3.09, 3.11, 3.11, 3.12, 3.12]}, "guest_off_its_site_Å": 0.05, "largest_move_of_a_host_atom_Å": 0.87, "the_cell's_moment_μB": 1, "moment_on_the_guest_μB": 0.03, "highest_filled_orbital": {"eV": 1.31, "percent_on_the_guest": 2}, "lowest_empty_orbital": {"eV": 2.54, "percent_on_the_guest": 5}}, "+2": {"nearest_atoms_Å": {"Si": [2.74, 2.74, 2.75, 2.76], "C": [3.09, 3.09, 3.1, 3.1, 3.11, 3.11, 3.12, 3.12]}, "guest_off_its_site_Å": 0.03, "largest_move_of_a_host_atom_Å": 0.87, "the_cell's_moment_μB": 2, "moment_on_the_guest_μB": 0.07, "highest_filled_orbital": {"eV": 1.6, "percent_on_the_guest": 3}, "lowest_empty_orbital": {"eV": 2.83, "percent_on_the_guest": 5}}, "+1": {"nearest_atoms_Å": {"Si": [2.75, 2.76, 2.76, 2.76], "C": [3.1, 3.1, 3.11, 3.11, 3.11, 3.11, 3.12, 3.12]}, "guest_off_its_site_Å": 0.01, "largest_move_of_a_host_atom_Å": 0.88, "the_cell's_moment_μB": 3, "moment_on_the_guest_μB": 0.11, "highest_filled_orbital": {"eV": 1.75, "percent_on_the_guest": 3}, "lowest_empty_orbital": {"eV": 2.97, "percent_on_the_guest": 3}}, "0": {"nearest_atoms_Å": {"Si": [2.76, 2.77, 2.77, 2.77], "C": [3.07, 3.07, 3.08, 3.1, 3.1, 3.11, 3.11, 3.12]}, "guest_off_its_site_Å": 0.06, "largest_move_of_a_host_atom_Å": 0.93, "the_cell's_moment_μB": 2, "moment_on_the_guest_μB": 0.08, "highest_filled_orbital": {"eV": 1.74, "percent_on_the_guest": 3}, "lowest_empty_orbital": {"eV": 3.01, "percent_on_the_guest": 6}}, "-1": {"nearest_atoms_Å": {"Si": [2.76, 2.78, 2.79, 2.79], "C": [3.07, 3.07, 3.07, 3.08, 3.09, 3.09, 3.1, 3.15]}, "guest_off_its_site_Å": 0.07, "largest_move_of_a_host_atom_Å": 0.92, "the_cell's_moment_μB": 1, "moment_on_the_guest_μB": 0.04, "highest_filled_orbital": {"eV": 2.04, "percent_on_the_guest": 3}, "lowest_empty_orbital": {"eV": 3.09, "percent_on_the_guest": 6}}, "-2": {"nearest_atoms_Å": {"Si": [2.78, 2.78, 2.8, 2.8], "C": [3.08, 3.08, 3.09, 3.09, 3.1, 3.11, 3.11, 3.12]}, "guest_off_its_site_Å": 0.04, "largest_move_of_a_host_atom_Å": 0.92, "the_cell's_moment_μB": 0, "highest_filled_orbital": {"eV": 2.04, "percent_on_the_guest": 3}, "lowest_empty_orbital": {"eV": 3.67, "percent_on_the_guest": 5}}}}}, "structure": {"host": {"relaxed_in": "r²SCAN", "relaxed_by": "our DFT code", "cell": {"a": 3.078, "c": 10.077}, "sites": [["Si", "2a", 0, 0, 0], ["Si", "2b", "1/3", "2/3", 0.2501], ["C", "2a", 0, 0, 0.1874], ["C", "2b", "1/3", "2/3", 0.4381]], "starting_structure": "a calculated one from the Alexandria database"}, "defect_in_r²SCAN": {"supercell_vectors_Å": [[0.0, 0.0, 10.077], [9.233, 5.331, 0.0], [0.0, 10.662, 0.0]], "the_16_nearest_atoms_from_the_guest_by_charge_Å": {"+5": [["Si", -2.21, 1.29, 0.89], ["Si", 0.02, 0.01, -2.71], ["Si", 0.02, -2.56, 0.89], ["Si", 2.23, 1.29, 0.89], ["C", -3.08, 0.0, -0.03], ["C", -1.54, -2.67, -0.03], ["C", -1.53, 0.9, 2.53], ["C", 0.02, -1.78, 2.53], ["C", -1.53, 2.7, -0.03], ["C", 1.56, 0.9, 2.53], ["C", 1.58, -2.68, -0.03], ["C", 1.56, 2.7, -0.03], ["C", 3.12, 0.0, -0.03], ["C", -1.54, 0.91, -2.57], ["C", 0.02, -1.79, -2.57], ["C", 1.57, 0.91, -2.57]], "+4, not settled": [["Si", -2.23, 1.31, 0.81], ["Si", 0.04, -2.6, 0.8], ["Si", 0.03, 0.0, -2.74], ["Si", 2.28, 1.3, 0.81], ["C", -1.51, 0.89, 2.43], ["C", 0.03, -1.78, 2.43], ["C", 1.58, 0.89, 2.44], ["C", -3.07, -0.02, -0.12], ["C", -1.53, -2.68, -0.12], ["C", -1.51, 2.7, -0.12], ["C", 1.58, 2.69, -0.12], ["C", 1.6, -2.69, -0.12], ["C", 3.14, -0.01, -0.12], ["C", -1.52, 0.9, -2.66], ["C", 0.03, -1.8, -2.66], ["C", 1.59, 0.9, -2.66]], "+3": [["Si", 0.03, 0.02, -2.74], ["Si", 0.03, -2.58, 0.95], ["Si", -2.22, 1.32, 0.95], ["Si", 2.25, 1.3, 0.95], ["C", -1.54, -2.66, 0.02], ["C", -3.08, 0.0, 0.02], ["C", 0.03, -1.8, -2.51], ["C", -1.55, 0.93, -2.51], ["C", 1.6, -2.67, 0.02], ["C", -1.52, 2.72, 0.02], ["C", 1.61, 0.93, -2.51], ["C", 0.02, -1.76, 2.58], ["C", -1.52, 0.9, 2.58], ["C", 1.57, 2.71, 0.02], ["C", 3.13, 0.01, 0.02], ["C", 1.56, 0.9, 2.58]], "+2": [["Si", 0.02, 0.0, -2.74], ["Si", -2.23, 1.3, 0.95], ["Si", 0.02, -2.59, 0.95], ["Si", 2.26, 1.29, 0.95], ["C", -3.09, -0.02, 0.01], ["C", -1.55, -2.67, 0.01], ["C", -1.56, 0.91, -2.51], ["C", -1.52, 2.7, 0.01], ["C", 0.02, -1.82, -2.51], ["C", 1.55, 2.7, 0.01], ["C", 1.6, 0.91, -2.51], ["C", -1.52, 0.89, 2.58], ["C", 1.59, -2.69, 0.01], ["C", 3.13, -0.02, 0.01], ["C", 0.02, -1.78, 2.59], ["C", 1.56, 0.89, 2.59]], "+1, not settled": [["Si", 0.0, 0.0, -2.76], ["Si", -2.26, 1.31, 0.93], ["Si", 2.26, 1.31, 0.93], ["Si", 0.01, -2.61, 0.93], ["C", -3.1, -0.02, -0.01], ["C", -1.57, -2.67, -0.01], ["C", -1.53, 2.71, -0.01], ["C", 1.58, -2.68, -0.01], ["C", 3.11, -0.02, -0.01], ["C", 1.54, 2.71, -0.01], ["C", -1.53, 0.89, 2.57], ["C", 0.0, -1.77, 2.57], ["C", 0.01, -1.82, -2.54], ["C", -1.57, 0.91, -2.54], ["C", 1.54, 0.89, 2.57], ["C", 1.58, 0.91, -2.54]], "0": [["Si", 0.01, 0.01, -2.77], ["Si", 0.0, -2.6, 0.99], ["Si", -2.25, 1.31, 0.99], ["Si", 2.26, 1.31, 0.99], ["C", 0.0, -1.83, -2.46], ["C", -1.58, 0.93, -2.46], ["C", 1.6, 0.93, -2.46], ["C", -1.57, -2.67, 0.05], ["C", -3.11, -0.02, 0.05], ["C", 1.58, -2.67, 0.04], ["C", 3.12, -0.02, 0.05], ["C", -1.53, 2.72, 0.04], ["C", 1.54, 2.72, 0.05], ["C", 0.0, -1.76, 2.62], ["C", -1.53, 0.89, 2.62], ["C", 1.54, 0.89, 2.62]], "-1": [["Si", -0.03, 0.0, -2.75], ["Si", 2.24, 1.31, 0.99], ["Si", -2.27, 1.29, 0.97], ["Si", -0.03, -2.61, 0.99], ["C", 1.57, 0.92, -2.47], ["C", 1.47, 2.69, 0.03], ["C", -0.03, -1.84, -2.47], ["C", 3.08, -0.04, 0.03], ["C", -1.62, 0.92, -2.45], ["C", -1.61, -2.65, 0.03], ["C", 1.56, -2.68, 0.03], ["C", -1.58, 2.71, 0.05], ["C", 1.49, 0.88, 2.62], ["C", -3.15, -0.02, 0.05], ["C", -0.03, -1.75, 2.62], ["C", -1.57, 0.89, 2.62]], "-2": [["Si", -0.02, 0.0, -2.79], ["Si", 2.26, 1.32, 0.98], ["Si", -0.02, -2.63, 0.98], ["Si", -2.29, 1.31, 0.97], ["C", 1.57, 0.92, -2.48], ["C", 3.08, -0.04, 0.02], ["C", -0.02, -1.84, -2.49], ["C", 1.5, 2.7, 0.02], ["C", 1.56, -2.67, 0.02], ["C", -1.61, 0.91, -2.49], ["C", -1.54, 2.7, 0.01], ["C", -1.61, -2.68, 0.02], ["C", -3.13, -0.04, 0.01], ["C", 1.51, 0.88, 2.62], ["C", -0.02, -1.77, 2.62], ["C", -1.55, 0.88, 2.62]]}}}, "notes": {"on all the methods": ["Charges from +6 to −2 were calculated, in a supercell of 96 atoms whose images lie 10.1 Å apart. There, at one mean-value k-point, away from Γ, VASP relaxed 119 defect structures with PBEsol, and then, with r²SCAN, the best at each charge that the defect held. A relaxation stops, often at its first step in the second functional, once it is predicted to gain under 4 meV more in the first or 8 meV in the second (16 after its first step), and that gain is counted. One that runs out of steps may have up to 50 meV left. The size correction (after Kumagai and Oba) uses a static permittivity of 9.8 to 10.4 by axis. Of the structures in PBEsol, 52 began from random distortions on the reported site, at charges of +6, +5, +4, +3, +2, +1, 0, −1 and −2. Where PBEsol left other forms near the best there, the lowest few were relaxed in r²SCAN too. That stage found no clearly lower state that is counted. Each of two sites of C had its own search through the charges. The numbers here are for the site C2, on which the defect costs least in r²SCAN, to within 0.05 eV, at a charge of 0.", "The levels on the other site are only for information, and are from r²SCAN's energies in the first supercell, counted from HSE06's valence-band top. On C1 it costs 0.10 eV less in mid-gap, and has (+5/+4) at 0.34 eV; (+4/+3) at 0.85 eV; (+3/+2) at 1.70 eV; (+2/+1) at 2.22 eV; (+1/0) at 2.61 eV.", "Only the nearest neighbours are listed, so longer bonds may be left out.", "An element's sites are numbered in the order in which the structure lists them.", "Every value leaves out spin–orbit coupling, which in r²SCAN hardly changes the host's gap.", "The host was relaxed with its symmetry kept. On a coarser k-mesh that both codes took, VASP's gap with the supercell's PAW files differs from our DFT code's in HSE06 by +0.004 eV (+0.1%), and in DD-RSH-CAM by +0.027 eV (+0.8%).", "DD-RSH-CAM's share of exact exchange comes from the electronic permittivity in r²SCAN, and wasn't made self-consistent. Fitted to the screening in the random-phase approximation on r²SCAN's bands, its inverse range is 1.45 Å⁻¹.", "The search can still miss a lower structure. In 91 settled defects of a random sample, twelve further random starting structures at each charge that they held lowered the least energy at some Fermi level by over 0.1 eV in 11, in r²SCAN's first supercell. The median of those falls was 0.4 eV (17% of the gap), and the largest 1.9 eV. Counting unstable charges too, 27 of 424 states fell by over 0.1 eV. This record's values include no such further random structures.", "To scale any error here, 0.1 eV is 3.2% of this crystal's gap in HSE06. The tests and other runs of ours that the methods' notes cite mostly used earlier builds of the programs."], "on r²SCAN": ["Aligned by the mean electrostatic potential, HSE06's valence-band top lies 0.48 eV below r²SCAN's, and its conduction-band bottom 0.05 eV above r²SCAN's, whose gap is 2.61 eV with the supercell's settings. Unless it is said below, a deep level stays put while those edges move, so its depth changes by that edge's shift.", "With r²SCAN, VASP also relaxed the states that are stable or nearly so in a larger supercell, of 184 atoms whose images lie 13.0 Å apart, and corrected them likewise. That changed their energies by −0.09 eV at +5, +0.21 eV at +4, +0.11 eV at +3, −0.01 eV at +2, +0.06 eV at +1, 0.00 eV at 0, −0.18 eV at −1 and −0.41 eV at −2. The results include those changes, while the structures and the relaxation that follows a capture are the first cell's. Any other charge takes the change of the nearest one that was repeated. Counting from the valence-band top, the first cell alone gave (+5/+4) at 0.27 eV; (+4/+3) at 0.72 eV; (+3/+2) at 1.19 eV; (+2/+1) at 1.87 eV; (+1/0) at 2.18 eV; (0/−1) at 2.63 eV; (−1/−2) at 2.96 eV. A still larger cell might move (+5/+4), (+4/+3), (+3/+2), (0/−1) and (−1/−2) by up to as much again, either way.", "At a charge of −2, it has 4 Si at 2.80 Å and 12 C at 3.08 to 3.17 Å, where C had 4 Si at 1.89 Å and 12 C at 3.08 Å, and 4 Si atoms have moved 0.9 Å away from the defect's site. At a charge of −1, with one unpaired electron and 42% of the atoms' spin on one Si, it has 4 Si at 2.75 to 2.79 Å and 12 C at 3.06 to 3.18 Å, where C had 4 Si at 1.89 Å and 12 C at 3.08 Å, and 4 Si atoms have moved 0.9 Å away from the defect's site. At a charge of 0, with two unpaired electrons and 46% of the atoms' spin on three Si, it has 4 Si at 2.78 Å and 12 C at 3.07 to 3.17 Å, where C had 4 Si at 1.89 Å and 12 C at 3.08 Å, and 4 Si atoms have moved 0.9 Å away from the defect's site. At a charge of +1, with three unpaired electrons and 47% of the atoms' spin on four Si, it has 4 Si at 2.77 Å and 12 C at 3.10 to 3.13 Å, where C had 4 Si at 1.89 Å and 12 C at 3.08 Å, and 4 Si atoms have moved 0.9 Å away from the defect's site. At a charge of +2, with two unpaired electrons and 56% of the atoms' spin on four Si, it has 4 Si at 2.74 to 2.77 Å and 12 C at 3.09 to 3.15 Å, where C had 4 Si at 1.89 Å and 12 C at 3.08 Å, and 4 Si atoms have moved 0.9 Å away from the defect's site.", "Of that relaxation, 0.08 eV is the correction for the cell's size, mostly for the ions' polarisation beyond it. The motion and its forces are only those within the cell. By the forces that set off that motion, the phonons' mean energy is 78 meV, and so the Huang–Rhys factor is 2.9. That makes the band 0.31 eV wide at half its height in the cold, and 0.33 eV at 300 K. The two states' parabolas cross 3.3 eV up, which is the classical barrier to capture without light. Any error in HSE06's gap passes into these energies. Stiff modes rule the phonons' mean energy, so the Huang–Rhys factor is a lower bound. In our tests of an earlier version of this method in GaN, emission peaks were 0.15 to 0.9 eV too low, or 4 to 26% of its gap.", "The spin isn't settled, since in the first supercell, with two unpaired electrons the charge of +4 lies only about 0.14 eV higher than with none; and with one unpaired electron the charge of +1 lies only about 0.02 eV higher than with three. At a charge of +5 the correction for the cell's size is 5.5 eV. It takes the charge as a point, and hasn't been tested here at so high a charge, so what rests on that state is less sure than usual.", "The supercell's shape and volume were held, and the strain around this Ba reaches its images, so the formation energies may be too high or too low.", "The size correction reaches 7.6 eV in the first supercell, so the energy at a charge of +6, +5, +4 and +3 is less sure. The charges +4 and +1 are stable by 0.08 eV at most, which is within this method's error, so they may not all be stable. Its structure at a charge of +5, +4 and +3 isn't described here, and may differ by bonds that are broken or made. HSE06 often makes so wide a gap too narrow, by a few tenths of an eV or, in the widest, by over 2 eV, so levels may lie further from one edge or both than is given, and one just inside the true gap may be missed. The edges' error also passes into the formation energies of charged states, and of those with a shallow or localised carrier.", "The chemical potentials rest on energies at 0 K in r²SCAN, by our DFT code, of the elements, the host and any competing phases, each relaxed within its symmetry and searched for lower magnetic states in small cells. Those phases were picked from lists of known and predicted crystals by earlier calculations and learned potentials' estimates, so one may have been missed. Unmeasured cells that seem to be only the host with a little of the guest weren't counted.", "The formation energy depends only on the difference between the two chemical potentials, and other pairs may give the same."], "on HSE06": ["Our DFT code then relaxed the perfect cell and twelve of the defect's structures in HSE06, on the same lattice. The perfect cell's atoms hardly moved. The valence-band top and the gap of 3.14 eV are HSE06's by our DFT code for the crystal's own cell, whose atoms were relaxed likewise, but on a k-mesh and with its symmetry kept. That hardly changed the gap.", "At each structure's end our DFT code searched for a lower electronic state, with the net spin free. The atoms were held in that search, so it can miss a state that is lower only once they have moved. For the states that count it found none more than 0.03 eV lower.", "With r²SCAN, VASP also relaxed the states that are stable or nearly so in a larger supercell, of 184 atoms whose images lie 13.0 Å apart, and corrected them likewise. That changed their energies by −0.09 eV at +5, +0.21 eV at +4, +0.11 eV at +3, −0.01 eV at +2, +0.06 eV at +1, 0.00 eV at 0, −0.18 eV at −1 and −0.41 eV at −2. HSE06 wasn't run in that cell, and its energies at those charges are given the same changes. A still larger cell might move a level by up to as much again, either way. Any other charge takes the change of the nearest one that was repeated.", "As the Fermi level rises through the gap, the defect's charge goes from +5 to +4, then +3, then +2, then +1, then 0, then −1, then −2. (+5/+4) lies 0.55 eV above the valence-band top and 2.59 eV below the conduction-band bottom. (+4/+3) lies 0.62 eV above the valence-band top and 2.52 eV below the conduction-band bottom. (+3/+2) lies 1.03 eV above the valence-band top and 2.11 eV below the conduction-band bottom. (+2/+1) lies 1.85 eV above the valence-band top and 1.29 eV below the conduction-band bottom. (+1/0) lies 2.01 eV above the valence-band top and 1.13 eV below the conduction-band bottom. (0/−1) lies 2.33 eV above the valence-band top and 0.81 eV below the conduction-band bottom. (−1/−2) lies 2.61 eV above the valence-band top and 0.53 eV below the conduction-band bottom.", "At a charge of −2, it has 4 Si at 2.79 Å and 12 C at 3.08 to 3.16 Å, where C had 4 Si at 1.89 Å and 12 C at 3.08 Å, and 4 Si atoms have moved 0.9 Å away from the defect's site. At a charge of −1, with one unpaired electron, it has 4 Si at 2.76 to 2.79 Å and 12 C at 3.07 to 3.19 Å, where C had 4 Si at 1.89 Å and 12 C at 3.08 Å, and 4 Si atoms have moved 0.9 Å away from the defect's site. At a charge of 0, with two unpaired electrons and 30% of the atoms' spin on three Si, it has 4 Si at 2.77 Å and 12 C at 3.07 to 3.17 Å, where C had 4 Si at 1.89 Å and 12 C at 3.08 Å, and 4 Si atoms have moved 0.9 Å away from the defect's site. At a charge of +1, with three unpaired electrons, it has 4 Si at 2.76 Å and 12 C at 3.10 to 3.13 Å, where C had 4 Si at 1.89 Å and 12 C at 3.08 Å, and 4 Si atoms have moved 0.9 Å away from the defect's site. At a charge of +2, with two unpaired electrons and 35% of the atoms' spin on four Si, it has 4 Si at 2.75 Å and 12 C at 3.09 to 3.15 Å, where C had 4 Si at 1.89 Å and 12 C at 3.08 Å, and 4 Si atoms have moved 0.9 Å away from the defect's site.", "The defect's own relaxation in HSE06 gained 0.01 eV at +6, 0.01 eV at +5, 0.03 eV at +4, 0.04 eV at +3, 0.02 eV at +2, 0.02 eV at +1, 0.02 eV at 0, 0.01 eV at −1 and 0.02 eV at −2.", "At a charge of +1 the defect can capture a hole from the valence-band top, which frees 1.85 eV. The atoms then move, by 0.5 amu^½ Å in mass-weighted distance, and give 0.18 eV to phonons, so the emission peaks at 1.67 eV. Of that relaxation, 0.09 eV is the correction for the cell's size, mostly for the ions' polarisation beyond it. The motion and its forces are only those within the cell. By the forces that set off that motion, the phonons' mean energy is 87 meV, and so the Huang–Rhys factor is 2.1. That makes the band 0.29 eV wide at half its height in the cold, and 0.30 eV at 300 K. The two states' parabolas cross 3.9 eV up, which is the classical barrier to capture without light. Any error in HSE06's gap passes into these energies. Stiff modes rule the phonons' mean energy, so the Huang–Rhys factor is a lower bound. This hybrid's light, as it's calculated here, wasn't checked against measurement.", "At a charge of +5 the correction for the cell's size is 4.8 eV. It takes the charge as a point, and hasn't been tested here at so high a charge, so what rests on that state is less sure than usual.", "The charges +4 and +1 are stable by 0.08 eV at most, which is within this method's error, so they may not all be stable. HSE06 often makes so wide a gap too narrow, by a few tenths of an eV or, in the widest, by over 2 eV, so levels may lie further from one edge or both than is given, and one just inside the true gap may be missed."], "on DD-RSH-CAM": ["Our DFT code then relaxed the perfect cell and twelve of the defect's structures in DD-RSH-CAM, on the same lattice. The perfect cell's atoms hardly moved. The valence-band top and the gap of 3.34 eV are DD-RSH-CAM's by our DFT code for the crystal's own cell, whose atoms were relaxed likewise, but on a k-mesh and with its symmetry kept. That hardly changed the gap. DD-RSH-CAM's share of exact exchange falls from 100% at short range to 15% at long range, which is the inverse of the crystal's electronic permittivity, and is half way between at 0.3 Å.", "At each structure's end our DFT code searched for a lower electronic state, with the net spin free. The atoms were held in that search, so it can miss a state that is lower only once they have moved. For the states that count it found none more than 0.03 eV lower.", "With r²SCAN, VASP also relaxed the states that are stable or nearly so in a larger supercell, of 184 atoms whose images lie 13.0 Å apart, and corrected them likewise. That changed their energies by −0.09 eV at +5, +0.21 eV at +4, +0.11 eV at +3, −0.01 eV at +2, +0.06 eV at +1, 0.00 eV at 0, −0.18 eV at −1 and −0.41 eV at −2. DD-RSH-CAM wasn't run in that cell, and its energies at those charges are given the same changes. A still larger cell might move a level by up to as much again, either way. Any other charge takes the change of the nearest one that was repeated.", "As the Fermi level rises through the gap, the defect's charge goes from +5 to +4, then +3, then +2, then +1, then 0, then −1, then −2. (+5/+4) lies 0.64 eV above the valence-band top and 2.69 eV below the conduction-band bottom. (+4/+3) lies 0.76 eV above the valence-band top and 2.58 eV below the conduction-band bottom. (+3/+2) lies 1.19 eV above the valence-band top and 2.14 eV below the conduction-band bottom. (+2/+1) lies 1.96 eV above the valence-band top and 1.38 eV below the conduction-band bottom. (+1/0) lies 2.12 eV above the valence-band top and 1.22 eV below the conduction-band bottom. (0/−1) lies 2.48 eV above the valence-band top and 0.86 eV below the conduction-band bottom. (−1/−2) lies 2.75 eV above the valence-band top and 0.59 eV below the conduction-band bottom.", "That puts (+5/+4) 2.57 eV, (+4/+3) 2.52 eV, (+3/+2) 2.08 eV, (+2/+1) 1.20 eV, (+1/0) 1.03 eV, (0/−1) 0.69 eV and (−1/−2) 0.41 eV below HSE06's conduction-band bottom.", "At a charge of −2, it has 4 Si at 2.79 Å and 12 C at 3.08 to 3.16 Å, where C had 4 Si at 1.89 Å and 12 C at 3.08 Å, and 4 Si atoms have moved 0.9 Å away from the defect's site. At a charge of −1, with one unpaired electron, it has 4 Si at 2.76 to 2.79 Å and 12 C at 3.07 to 3.19 Å, where C had 4 Si at 1.89 Å and 12 C at 3.08 Å, and 4 Si atoms have moved 0.9 Å away from the defect's site. At a charge of 0, with two unpaired electrons, it has 4 Si at 2.77 Å and 12 C at 3.07 to 3.17 Å, where C had 4 Si at 1.89 Å and 12 C at 3.08 Å, and 4 Si atoms have moved 0.9 Å away from the defect's site. At a charge of +1, with three unpaired electrons, it has 4 Si at 2.76 Å and 12 C at 3.10 to 3.13 Å, where C had 4 Si at 1.89 Å and 12 C at 3.08 Å, and 4 Si atoms have moved 0.9 Å away from the defect's site. At a charge of +2, with two unpaired electrons and 35% of the atoms' spin on four Si, it has 4 Si at 2.75 Å and 12 C at 3.09 to 3.15 Å, where C had 4 Si at 1.89 Å and 12 C at 3.08 Å, and 4 Si atoms have moved 0.9 Å away from the defect's site.", "The defect's own relaxation in DD-RSH-CAM gained 0.01 eV at +6, 0.01 eV at +5, 0.03 eV at +4, 0.03 eV at +3, 0.02 eV at +2, 0.02 eV at +1, 0.02 eV at 0, 0.01 eV at −1 and 0.03 eV at −2.", "At a charge of +1 the defect can capture a hole from the valence-band top, which frees 1.96 eV. The atoms then move, by 0.5 amu^½ Å in mass-weighted distance, and give 0.18 eV to phonons, so the emission peaks at 1.78 eV. Of that relaxation, 0.09 eV is the correction for the cell's size, mostly for the ions' polarisation beyond it. The motion and its forces are only those within the cell. By the forces that set off that motion, the phonons' mean energy is 87 meV, and so the Huang–Rhys factor is 2.0. That makes the band 0.29 eV wide at half its height in the cold, and 0.30 eV at 300 K. The two states' parabolas cross 4.5 eV up, which is the classical barrier to capture without light. Any error in DD-RSH-CAM's gap passes into these energies. Stiff modes rule the phonons' mean energy, so the Huang–Rhys factor is a lower bound. This hybrid's light, as it's calculated here, wasn't checked against measurement.", "At a charge of +5 the correction for the cell's size is 4.8 eV. It takes the charge as a point, and hasn't been tested here at so high a charge, so what rests on that state is less sure than usual.", "The charges +4 and +1 are stable by 0.08 eV at most, which is within this method's error, so they may not all be stable."]}, "run_times": ["HSE06 single point, with a search for lower states, in our DFT code (96 atoms): 147 s on 8 vCPUs (AMD EPYC).", "HSE06 relaxation, with a search for lower states, in our DFT code (96 atoms): 65 s on 8 vCPUs (AMD EPYC).", "HSE06 band edges of the host in our DFT code, 2 runs (8 atoms): 6 to 9 s each on 16 vCPUs (AMD EPYC).", "HSE06 relaxation of the host's own cell in our DFT code (8 atoms): 11 s on 8 vCPUs (AMD EPYC).", "HSE06 relaxation, with a search for lower states, in our DFT code, 12 runs (96 atoms): 13 to 38 s each on one H200.", "DD-RSH-CAM single point, with a search for lower states, in our DFT code (96 atoms): 237 s on 8 vCPUs (AMD EPYC).", "DD-RSH-CAM relaxation, with a search for lower states, in our DFT code (96 atoms): 75 s on 8 vCPUs (AMD EPYC).", "DD-RSH-CAM band edges of the host in our DFT code, 2 runs (8 atoms): 7 to 9 s each on 16 vCPUs (AMD EPYC).", "DD-RSH-CAM relaxation of the host's own cell in our DFT code (8 atoms): 19 s on 8 vCPUs (AMD EPYC).", "DD-RSH-CAM relaxation, with a search for lower states, in our DFT code, 12 runs (96 atoms): 22 to 57 s each on one H200.", "HSE06 single point, with a search for lower states, in our DFT code (96 atoms): 19 s on one H200.", "DD-RSH-CAM single point, with a search for lower states, in our DFT code (96 atoms): 16 s on one H200.", "HSE06 single point of a reference in our DFT code, 2 runs (1 to 4 atoms): 16 to 29 s each on 8 vCPUs (AMD EPYC, Intel Xeon).", "r²SCAN single point, with a search for lower states, in our DFT code, 9 runs (96 atoms): 39 to 190 s each on 8 vCPUs (AMD EPYC, Intel Xeon).", "r²SCAN single point of a reference in our DFT code, 2 runs (1 to 4 atoms): 4 to 6 s each on 8 vCPUs (AMD EPYC, Intel Xeon).", "G₀W₀ of the host in our DFT code (8 atoms): 7 s on 16 vCPUs (AMD EPYC).", "G₀W₀ of a doped supercell in our DFT code, 2 runs (96 atoms): 38 to 61 s each on 16 vCPUs (AMD EPYC)."]}